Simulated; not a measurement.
{"formula": "BaMg(CO3)2", "space_group": "R-3c", "property": "lattice thermal conductivity", "of": {"temperature_K": 600}, "method": {"name": "the phonons' Boltzmann equation with three-phonon, four-phonon and isotope scattering, and wave-like tunnelling between branches, on forces from r²SCAN", "program": "The DFT code, phono3py 4.13 and FourPhonon 1.3, with our own scripts for the force constants", "known_error": "In our tests near 300 K, some in PBEsol, crystals that were too anharmonic for this method or had imaginary modes came out at 0.3 to 4 times the measured value."}, "notes": ["The crystal is taken as perfectly ordered, and any mixing of its elements on one kind of site, as in a solid solution, would usually lower the conductivity, and greatly if their masses differ widely.", "Wavevectors q are in the reciprocal axes of the conventional cell.", "The remaining notes are on the crystal's structure and ground state.", "The gap in r²SCAN is typically 20 to 30% too narrow, by our tests."], "caution": "Some of these results are doubtful; see the notes after them.", "structure": {"cell": {"a": 5.025, "c": 33.491}, "sites": [["Ba", "6a", 0, 0, 0.25], ["Mg", "6b", 0, 0, 0], ["C", "12c", 0, 0, 0.1306], ["O", "36f", 0.0418, 0.482, 0.2962]], "relaxed_in": "r²SCAN", "starting_structure": "a calculated one from the Materials Project"}, "values": {"conductivity_W_per_m_K": null}, "ground_state": {"method": "r²SCAN", "program": "dft", "energy_above_hull_meV_per_atom": 1, "magnetic_order": "none"}, "notes_on_the_results": {"notes": ["The conductivity isn't settled, since at 600 K the calculated widths of its phonons are on average 42.3% of their frequencies, counting none as over 100%, and we trust this perturbation theory only up to 8%. Without four-phonon scattering, whose calculated rates are unsure once they are so high, the mean width would be 11.1%. The fitted force constants give no imaginary phonon.", "The solution itself came to 1.07 W/(m K), as a mean over directions. That and the figures below may be far off, and count as no values. In our tests, crystals that were too anharmonic mostly came out at 0.4 to 0.9 times their measured conductivities, but CuI at 4 times. The force constants were fitted to the forces in 70 randomly displaced supercells, with Born charges found by perturbation theory with r²SCAN.", "By direction, the solution came to 1.41 W/(m K) in the plane of a and b, and 0.40 along c.", "The heat capacity is 2.81 MJ/(m³ K). In displacements as large as classical thermal motion's, the cubic forces are 19% of the harmonic ones. The strongest bonds set that figure, which says little of a loosely held atom. Over all the modes, most of which carry little heat, the phonons' widths are on average 42.3% of their frequencies, and would be 11.1% without four-phonon scattering. Four-phonon collisions make 58% of the scattering of those that carry the heat.", "Half of the heat is carried by phonons below 197 cm⁻¹, and nine tenths below 407, in a spectrum that reaches 1570 and whose widest gap runs from 1126 to 1420. Half is carried by free paths of over 0.17 nm, in modes that hold 8.4% of the heat capacity. Half is carried by phonons that are faster than 1.9 km/s, and half by those that live longer than 0.09 ps. These medians follow whichever modes still carry the heat, so more scattering can raise them. Those figures are of the mean over directions. In the worst one, half of the heat is carried by modes that hold 4.0% of the heat capacity, and the carriers' velocities have a median component that way of 1.2 km/s, and their lifetimes a median of 0.09 ps. In the best, those are 4.6%, 1.5 km/s and 0.09 ps.", "By frequency, in steps of 100 cm⁻¹ from zero, the shares of the heat are 20, 30, 16, 21, 4, 0, 1 and 2%, with 5% above 800. By branch, counted from the lowest at each wavevector, the first 6 carry 6, 4, 2, 1, 1 and 2%, and the other 54 together 84%.", "These are the 8 modes with the largest shares of the heat on this mesh of 441 wavevectors, each with its number of equivalent wavevectors, its frequency, speed and lifetime, and their joint share: branch 1 at q = (0, 0, 1/3), ×2, 7 cm⁻¹, 2.1 km/s, 6.3 ps, 1.1%; branch 2 at q = (0, 0, 1/3), ×2, 7 cm⁻¹, 2.1 km/s, 6.3 ps, 1.1%; branch 1 at q = (1/7, 0, 0), ×6, 22 cm⁻¹, 2.0 km/s, 0.48 ps, 1.0%; branch 1 at q = (0, 1/7, 1/3), ×6, 25 cm⁻¹, 2.5 km/s, 0.28 ps, 0.8%; branch 1 at q = (1/7, 0, 1/3), ×6, 26 cm⁻¹, 2.5 km/s, 0.28 ps, 0.8%; branch 36 at q = (2/7, 1/7, 2/3), ×12, 378 cm⁻¹, 2.8 km/s, 0.18 ps, 0.7%; branch 36 at q = (2/7, 1/7, 1/3), ×12, 376 cm⁻¹, 2.8 km/s, 0.17 ps, 0.6%; branch 35 at q = (2/7, 1/7, 0), ×12, 373 cm⁻¹, 2.7 km/s, 0.16 ps, 0.6%. The modes nearest Γ also stand for the longer waves that the mesh misses, so their shares, and those of the lowest frequencies, depend on the mesh. The four-phonon rates are sampled at random, so the lifetime and share of a mode that is scattered mostly that way can be far off.", "It would be 37% higher without four-phonon scattering, the same with one isotope of each element, and the same by relaxation times, which treat every collision as resisting the flow. Tunnelling between modes gives 91% of it, or 0.97 W/(m K), which is left out of the shares of the heat above. In grains of 100 nm, whose walls scatter every phonon, it is 1.07 W/(m K), or 100% as much. Of the heat in those grains, tunnelling aside, half is carried below 197 cm⁻¹ and nine tenths below 407, and the lowest three branches carry 12%. With the bulk crystal's tunnelling, the conductivity within such a grain is 1.41 W/(m K) along a, 1.41 along b and 0.40 along c. Tunnelling isn't calculated again for the mean values without four-phonon scattering, with one isotope of each element and in grains, but is held at 0.97 W/(m K).", "By the fitted force constants, the lowest optical mode at Γ is 38 cm⁻¹, moving the atoms mostly perpendicular to c, with 49% of its kinetic energy on O and 45% on Ba; and the lowest mode of the waves that double the cell, at q = (0, 0, 3/2), is 30 cm⁻¹, moving the atoms mostly perpendicular to c, with 49% of its kinetic energy on Ba and 37% on O. Under 40 cm⁻¹ the fit can be off by tens of cm⁻¹, and can hide a weak instability.", "At 600 K its phonons are strongly damped. Heat then also shifts their frequencies, which is left out, and can change the value by a third or more. The widths and the four-phonon share may be too high, and the conductivity too low, since the crystal has stiff bonds, with phonons up to 1570 cm⁻¹, and where such bonds swing, as in a molecular ion, this method can overstate four-phonon scattering.", "A separate calculation of its harmonic spectrum, by frozen waves, found no imaginary mode at its own wavevectors."]}, "run_times": {"this_property": ["Drawing of randomly displaced supercells: 2 s on 4 vCPUs (AMD EPYC).", "r²SCAN single point, 66 runs: from 7 s (100 atoms, 2 k-points) to 30 s (80 atoms, 2×2×2 k-mesh) on 16 vCPUs, summing to 15 min.", "r²SCAN single point, 8 runs: from 12 s (60 atoms, 3 k-points) to 19 s (80 atoms, 3 k-points) on 4 vCPUs (AMD EPYC), summing to 2.2 min.", "r²SCAN DFPT permittivity and Born charges with their ground state (20 atoms, 49 k-points, further k-points of its own for the field's response): 14 s on 16 vCPUs (AMD EPYC).", "phono3py and FourPhonon, phonon Boltzmann transport with three-phonon scattering and randomly sampled four-phonon processes, after a fit of force constants to given forces (20 atoms, 441 three-phonon q-points): 5.8 min on 16 vCPUs (AMD EPYC).", "Together these used 5.7 vCPU-hours."]}}